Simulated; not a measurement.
{"formula": "In3Ga4", "space_group": "I4/mmm", "property": "relaxed structure and formation energy", "method": {"name": "r²SCAN", "program": "dft", "known_error": "On alloys and other crystals with few anions or none in our tests, it missed measured formation enthalpies by 0.05 eV per atom and volumes by 1.5% on average. Its competing phases and elements may have used any of our builds. Put on one zero, their energies agreed within 0.13 meV per atom in nine of ten, but about one magnetic run in fifty ended in another state."}, "notes": ["A learned potential took the relaxation's first steps, and DFT finished it. No distortion of lower symmetry was looked for, except any that an order of spins or orbitals brings, so the crystal may be unstable against one.", "The hull is built from a list of measured and predicted phases of these elements, in the same method. Most of those were relaxed by a learned potential and then loosely by DFT, which in a few left the potential's cell as it was.", "The states at the Fermi level are averaged over about 0.1 eV.", "A label such as In1 counts that element's sites, in the structure's order.", "The formation energy is relative to tetragonal In and α-Ga."], "values": {"formation_energy_eV_per_atom": 0.102, "energy_above_hull_meV_per_atom": 102, "cohesive_energy_eV_per_atom": 2.55, "band_gap_eV": 0.0, "states_at_fermi_level_per_eV_per_atom": 0.4, "unenhanced_sommerfeld_coefficient_mJ_per_K2_per_mol_of_atoms": 0.93, "density_g_per_cm3": 6.86, "volume_Å3_per_atom": 21.56, "magnetic_order": "none", "dimensions_of_bonding": 3, "is_polar": false, "nearest_neighbours_Å": {"Ga–Ga": 2.83, "In–Ga": 3.12}, "neighbours": {"In1": "8 Ga at 3.15 Å and 4 In at 3.24 Å [cuboctahedron]", "In2": "4 Ga at 3.12 Å and 8 In (4 at 3.24 and 4 at 3.40 Å)", "Ga1": "8 Ga (4 at 2.83 and 4 at 3.24 Å) and 4 In at 3.12 Å [cuboctahedron]", "Ga2": "8 Ga (4 at 2.83 and 4 at 3.24 Å) and 4 In at 3.15 Å [cuboctahedron]"}, "lowest_mixture_of_other_formulas": [{"formula": "Ga", "share_of_atoms": 0.571}, {"formula": "In", "share_of_atoms": 0.429}], "energy_above_that_mixture_meV_per_atom": 102}, "structure": {"cell": {"a": 3.237, "c": 28.806}, "sites": [["In", "2a", 0, 0, 0], ["In", "4e", 0, 0, 0.2937], ["Ga", "4e", 0, 0, 0.1328], ["Ga", "4e", 0, 0, 0.4249]], "relaxed_in": "r²SCAN", "before_relaxation": {"source": "a calculated one from the Alexandria database", "space_group": "I4/mmm", "cell": {"a": 3.282, "c": 29.07}, "sites": [["In", "2a", 0, 0, 0], ["In", "4e", 0, 0, 0.2939], ["Ga", "4e", 0, 0, 0.1325], ["Ga", "4e", 0, 0, 0.4249]]}}, "notes_on_the_results": {"notes": ["Another structure of this formula, one from Alexandria in space group I4/mmm too, with much the same sites, lies 13 meV per atom above the crystal.", "No moments survive from a start with parallel spins."]}, "run_times": {"relaxation_and_ground_state": ["The learned potential PET-MAD, first guess at the structure, which DFT may not use (7 atoms): 14 s on 4 vCPUs (AMD EPYC).", "r²SCAN single point, 3 runs (7 atoms): from 8 s (256 k-points, light settings) to 12 s (256 k-points, spin-polarised, light settings) on 4 vCPUs (AMD EPYC), summing to 31 s.", "r²SCAN relaxation (7 atoms, 256 k-points, 6 steps): 19 s on 4 vCPUs (AMD EPYC).", "r²SCAN relaxation (7 atoms, 675 k-points, 5 steps): 10 s on 16 vCPUs (AMD EPYC).", "r²SCAN single point with band energies (7 atoms, 288 k-points, bands at 151 k-points): 20 s on 4 vCPUs (AMD EPYC).", "Together these used 8.3 vCPU-minutes."]}}